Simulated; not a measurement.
{"series": "Permittivity and gap: rock-salt MgO with n times 1 Zr for Mg and 2 Li for Mg, in the lowest arrangement found, stress-free", "what_changes": "the share", "about": "These values are gathered from the members' own records, and the series may have further members that aren't given here. A pair of members is compared in the methods that have both. The methods disagree on it if two put it in opposite orders, each by more than any stated margin, and it's otherwise too close to tell if one is within that margin. Signs are counted likewise. A percentage is null where the mean size is within the margin. Agreement between methods doesn't show that they're right.", "quantities": [{"quantity": "1000 over the mean static permittivity", "methods_and_checks": [{"for": ["n = 0"], "about": "DFT in VASP at 0 K, in small ordered cells, from structures that the learned potential PET-MAD proposed. Each functional has its own relaxations. Of the checks against measurements that bear on such cells, r²SCAN+rVV10 passed 2 and missed none, as the members' records say. Measured films of about Mg₁₃Be₃O₁₆ have a permittivity of 18 (Lee and others), nearly twice MgO's, which this method misses: r²SCAN+rVV10 gives about 9.6, against MgO's 9.5."}, {"for": ["n = 1 in 16 formula units, Mg₁₃ZrLi₂O₁₆", "n = 2 in 16 formula units, Mg₁₀Zr₂Li₄O₁₆"], "about": "DFT in VASP at 0 K, in small ordered cells, from structures that the learned potential PET-MAD proposed. Each functional has its own relaxations. Of the checks against measurements that bear on such cells, r²SCAN+rVV10 passed 2 and missed 1, as the members' records say. It missed the check of changes with doping and alloying. A doped cell is one arrangement in one shape of cell, either of which can decide the sign of a change. Measured films of about Mg₁₃Be₃O₁₆ have a permittivity of 18 (Lee and others), nearly twice MgO's, which this method misses: r²SCAN+rVV10 gives about 9.6, against MgO's 9.5."}], "members": [{"member": "n = 0", "r²SCAN+rVV10": 105.7, "PBEsol": 99.1, "LDA": 106.3}, {"member": "n = 1 in 16 formula units, Mg₁₃ZrLi₂O₁₆", "note": "By formal charges, its ions' shifts give a polarisation in µC/cm² of 0.9 in r²SCAN+rVV10, 0.9 in PBEsol and 1 in the LDA.", "r²SCAN+rVV10": 85.4, "PBEsol": 79.5, "LDA": 85.0}, {"member": "n = 2 in 16 formula units, Mg₁₀Zr₂Li₄O₁₆", "note": "As the cell repeats, its added Li and Zr atoms form endless sheets of sites under 4 Å apart.", "r²SCAN+rVV10": 75.0, "PBEsol": 70.0, "LDA": 75.1}], "agreement": {"margin": 0.8, "all methods": {"on_each_member's_sign": {"agree": 3, "disagree": 0}, "on_each_pair's_order": {"agree": 3, "disagree": 0}}, "PBEsol against r²SCAN+rVV10": {"on_each_member's_sign": {"agree": 3, "disagree": 0}, "on_each_pair's_order": {"agree": 3, "disagree": 0}, "mean_difference": -5.83, "mean_absolute_difference_as_percent_of_the_mean_size": 6.6, "mean_absolute_difference_in_changes_between_members_as_percent_of_their_mean_size": 5.2}, "LDA against r²SCAN+rVV10": {"on_each_member's_sign": {"agree": 3, "disagree": 0}, "on_each_pair's_order": {"agree": 3, "disagree": 0}, "mean_difference": 0.1, "mean_absolute_difference_as_percent_of_the_mean_size": 0.4, "mean_absolute_difference_in_changes_between_members_as_percent_of_their_mean_size": 3.3}}}, {"quantity": "the permittivity between fields of ±1 MV/cm along the most polarisable axis", "methods_and_checks": [{"for": ["n = 0"], "about": "DFT in VASP at 0 K, in small ordered cells, from structures that the learned potential PET-MAD proposed. Each functional has its own relaxations. For such cells it has no check against measurements."}, {"for": ["n = 1 in 16 formula units, Mg₁₃ZrLi₂O₁₆", "n = 2 in 16 formula units, Mg₁₀Zr₂Li₄O₁₆"], "about": "DFT in VASP at 0 K, in small ordered cells, from structures that the learned potential PET-MAD proposed. Each functional has its own relaxations. For such cells it has no check against measurements. A doped cell is one arrangement in one shape of cell, either of which can decide the sign of a change."}], "members": [{"member": "n = 0", "r²SCAN+rVV10": 9.47, "PBEsol": 10.1, "LDA": 9.4}, {"member": "n = 1 in 16 formula units, Mg₁₃ZrLi₂O₁₆", "r²SCAN+rVV10": 11.9, "PBEsol": 12.8, "LDA": 12.0}, {"member": "n = 2 in 16 formula units, Mg₁₀Zr₂Li₄O₁₆", "note": "As the cell repeats, its added Li and Zr atoms form endless sheets of sites under 4 Å apart.", "r²SCAN+rVV10": 13.4, "PBEsol": 14.6, "LDA": 13.5}], "agreement": {"margin": 0.4, "all methods": {"on_each_member's_sign": {"agree": 3, "disagree": 0}, "on_each_pair's_order": {"agree": 3, "disagree": 0}}, "PBEsol against r²SCAN+rVV10": {"on_each_member's_sign": {"agree": 3, "disagree": 0}, "on_each_pair's_order": {"agree": 3, "disagree": 0}, "mean_difference": 0.91, "mean_absolute_difference_as_percent_of_the_mean_size": 7.9, "mean_absolute_difference_in_changes_between_members_as_percent_of_their_mean_size": 14.5}, "LDA against r²SCAN+rVV10": {"on_each_member's_sign": {"agree": 3, "disagree": 0}, "on_each_pair's_order": {"agree": 3, "disagree": 0}, "mean_difference": 0.0433, "mean_absolute_difference_as_percent_of_the_mean_size": 0.8, "mean_absolute_difference_in_changes_between_members_as_percent_of_their_mean_size": 4.3}}}, {"quantity": "the gap, in eV", "methods_and_checks": [{"for": ["n = 0"], "about": "DFT in VASP at 0 K, in small ordered cells, from structures that the learned potential PET-MAD proposed. Each functional has its own relaxations, but for the hybrids and any G₀W₀, which are on the r²SCAN+rVV10 structures. Of the checks against measurements that bear on such cells, HSE06 passed 1 and missed none, as the members' records say."}, {"for": ["n = 1 in 16 formula units, Mg₁₃ZrLi₂O₁₆", "n = 2 in 16 formula units, Mg₁₀Zr₂Li₄O₁₆"], "about": "DFT in VASP at 0 K, in small ordered cells, from structures that the learned potential PET-MAD proposed. Each functional has its own relaxations, but for the hybrids and any G₀W₀, which are on the r²SCAN+rVV10 structures. Of the checks against measurements that bear on such cells, HSE06 passed 1 and missed none, as the members' records say. A doped cell is one arrangement in one shape of cell, either of which can decide the sign of a change."}], "members": [{"member": "n = 0", "r²SCAN+rVV10": 5.75, "PBEsol": 4.65, "LDA": 5.04, "HSE06": 6.66, "dielectric-dependent hybrid": 8.11, "G₀W₀": 7.8}, {"member": "n = 1 in 16 formula units, Mg₁₃ZrLi₂O₁₆", "r²SCAN+rVV10": 5.24, "PBEsol": 4.71, "LDA": 4.71, "HSE06": 6.44, "dielectric-dependent hybrid": 7.69}, {"member": "n = 2 in 16 formula units, Mg₁₀Zr₂Li₄O₁₆", "note": "As the cell repeats, its added Li and Zr atoms form endless sheets of sites under 4 Å apart.", "r²SCAN+rVV10": 5.01, "PBEsol": 4.49, "LDA": 4.51, "HSE06": 6.18, "dielectric-dependent hybrid": 7.29}], "agreement": {"margin": 0.02, "all methods": {"on_each_member's_sign": {"agree": 3, "disagree": 0}, "on_each_pair's_order": {"agree": 2, "disagree": 1}}, "PBEsol against r²SCAN+rVV10": {"on_each_member's_sign": {"agree": 3, "disagree": 0}, "on_each_pair's_order": {"agree": 2, "disagree": 1}, "mean_difference": -0.717, "mean_absolute_difference_as_percent_of_the_mean_size": 13.4, "mean_absolute_difference_in_changes_between_members_as_percent_of_their_mean_size": 78.4}, "LDA against r²SCAN+rVV10": {"on_each_member's_sign": {"agree": 3, "disagree": 0}, "on_each_pair's_order": {"agree": 3, "disagree": 0}, "mean_difference": -0.58, "mean_absolute_difference_as_percent_of_the_mean_size": 10.9, "mean_absolute_difference_in_changes_between_members_as_percent_of_their_mean_size": 28.4}, "HSE06 against r²SCAN+rVV10": {"on_each_member's_sign": {"agree": 3, "disagree": 0}, "on_each_pair's_order": {"agree": 3, "disagree": 0}, "mean_difference": 1.09, "mean_absolute_difference_as_percent_of_the_mean_size": 20.5, "mean_absolute_difference_in_changes_between_members_as_percent_of_their_mean_size": 39.2}, "dielectric-dependent hybrid against r²SCAN+rVV10": {"on_each_member's_sign": {"agree": 3, "disagree": 0}, "on_each_pair's_order": {"agree": 3, "disagree": 0}, "mean_difference": 2.36, "mean_absolute_difference_as_percent_of_the_mean_size": 44.3, "mean_absolute_difference_in_changes_between_members_as_percent_of_their_mean_size": 23.0}}}]}